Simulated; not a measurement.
{"title": "Ligand exchange on a hydrogen-ended face, on Si(100)-(2×1), with one H on each dimer atom: TiCp(NMe₂)₃ binds at Si–H and loses NMe₂ as HNMe₂", "sort": "ligand exchange on a hydrogen-ended face", "process": "Steps of this sort occur in a precursor's half-cycle of atomic layer deposition. These molecules and this surface are one of many combinations that were calculated for comparison, and need not be a working process.", "equation": "Si–H* + TiCp(NMe₂)₃ → Si–Ti(C₅H₅)(NMe₂)₂* + HNMe₂", "notation": "A star marks what is bound to the surface. Cp is cyclopentadienyl and NMe₂ is dimethylamido.", "surface": "Si(100)-(2×1), with one H on each dimer atom", "molecules": ["TiCp(NMe₂)₃, (cyclopentadienyl)tris(dimethylamido)titanium", "HNMe₂, dimethylamine"], "series": [{"series": "on several surfaces: TiCp(NMe₂)₃ binds at X–H and loses NMe₂ as HNMe₂", "what_changes": "the surface", "here": "Si(100)-(2×1), with one H on each dimer atom"}, {"series": "on Si(100)-(2×1), with one H on each dimer atom: M(C₅H₅)(NMe₂)₃ binds at Si–H and loses NMe₂ as HNMe₂", "what_changes": "the central atom M", "here": "Ti"}, {"series": "on Si(100)-(2×1), with one H on each dimer atom: a precursor of Ti binds at Si–H and loses NMe₂ as HNMe₂", "what_changes": "the rest of the precursor", "here": "TiCp(NMe₂)₃"}], "method": {"slab": "The slab was cut from the bulk crystal, with 7 atomic layers and an H-capped back. The lowest 2 layers and their H are held. The cell has r²SCAN+rVV10's own lattice constants. This is the flat monohydride, whereas a wafer that was last cleaned in HF is rougher and richer in H. For this record DFT relaxed all but the 32 held atoms of the slab's 80 (Si₅₆H₂₄), in a periodic cell of 10.87 by 10.87 Å at 90° (1.18 nm²) that is 30 Å high. Any DFT that went into making the slab beforehand, as for its lattice constants, was done in our DFT code, another plane-wave PAW code.", "dft": "Plane-wave PAW DFT in VASP 6.6.1, with a cutoff of 500 eV, a 2×2 mesh of k-points shifted from Γ by 0.5 and 0.5 of a step, Gaussian smearing of 0.01 eV and a dipole correction. Each gas is one molecule in a box, at the same cutoff. The PAW datasets are VASP's C_GW_new, H_GW, N_GW_new, Si and Ti_sv_GW, whose projectors are applied in real space on slabs. Structures were converged on r²SCAN+rVV10's own forces, to 0.03 eV/Å unless a doubt says otherwise, by our optimiser, in which a learned potential only chooses the next point, or for some of this step's minima by a preconditioned L-BFGS on DFT's forces alone. Each energy is then a single point from a fresh start, with its total moment held at a whole number. Where a closed shell on a slab had orbitals that polarise easily, or a narrow gap, a start with opposed moments was tried too, and a triplet if that won, if the gap was narrow or, in r²SCAN+rVV10, if one atom had filled and empty levels close together. A molecule with a small gap was tried at other total moments. Other methods began from r²SCAN+rVV10's moments, and on a slab kept an open shell's total. The lowest state is given, and that search can miss a lower one. The values in HSE06-D3(BJ), rev-vdW-DF2 and RPBE are such single points on r²SCAN+rVV10's structures, and not those methods' own minima or saddles. RPBE has no dispersion term, so can put a state that dispersion binds, as it does a large adsorbed molecule, far too high. Short launches in RPBE start each run, seed its spins, and print the charges of r²SCAN+rVV10's orbitals, which they then hold still. Their energies and forces, of which VASP can warn, aren't used.", "search": "Paths were searched with the potential PET-MAD (PET-MAD-S 1.6, learned from r²SCAN without spin), with D3(BJ) added. From 2 choices of reacting atoms it relaxed 253 poses with the bonds half made, tried to climb from 45 of them to saddles, and drove the bonds from 52 other starts, and found 3 paths, repeats included. A second learned potential made 136 further searches for saddles and relaxed 200 poses of the adsorbed gas. One of the lowest paths was then tried in DFT. Each saddle has a negative curvature in DFT, and was followed down on both sides. A lower path, or another reaction altogether, may exist. Any barrier between the gas and the path's start wasn't searched for in DFT.", "zero_point_terms": "They are harmonic, from the vibrations of 16 atoms at and around the reacting bonds, with all the others held. Each is for r²SCAN+rVV10's own states, and needn't suit a method whose value is between others. None is given for a value whose free molecule isn't wholly among those atoms. DFT's are from central differences of 0.03 Å, which soften the turning of an X–H, so that a free H₂'s or HF's reads up to about 200i cm⁻¹. "}, "known_errors": ["This sort of step hasn't been checked against measurements. Where 17 of our saddles' energies from the gas were set against experiments, mostly for small molecules on silicon and metals, r²SCAN+rVV10 was off by 0.38 eV on average (70% of their mean size), and too low in 16. On the same structures the error was 0.30 eV (55%) in rev-vdW-DF2, 0.28 eV (51%) in RPBE. These checks, and any counts of repeated searches, are from calculations in our DFT code, another code. On our DFT code's structures for 81 cases, VASP's barriers and energies differed from that code's by a mean 0.016 eV in r²SCAN+rVV10 (1.4% of their mean size), by 0.009 eV or less in HSE06-D3(BJ) and RPBE (under 1%), and by 0.031 eV in rev-vdW-DF2 (3%). In the 38 quickest of 64 cases that were repeated whole, r²SCAN+rVV10's values differed by a median 0.013 eV (1%). But three of those searches ended with another path or site, and had values up to fourfold, or 1.5 eV, apart.", "In 97 random steps of this kind, searched with one potential, a second search with twice the tries found a path more than 0.1 eV lower, or one with no barrier, in 16, where barriers averaged 0.9 eV. Three slower ones hadn't ended, and neither search can find a mechanism that wasn't among its routes.", "In our DFT code, a finer k-mesh moved barriers and reaction energies by under 0.01 eV on average (under 1%), and by 0.17 eV at most.", "Energies are electronic ones, extrapolated to no smearing, with no zero-point, thermal or entropy terms and no spin–orbit coupling. They hold for this slab and coverage, and the slab's size wasn't varied for this case."], "doubts": ["Some of these results are doubtful; see the notes after them."], "reacting_bonds": {"site_and_mechanism": "at a SiH bonded to three Si, with that group's own hydrogen", "bonds_to_form": ["H79–N102", "Ti81–Si55"], "bonds_to_break": ["Si55–H79"], "bonds_free_to_break_or_stay": ["Ti81–N102"]}, "outcome": "Two saddles were found on the path.", "values": [{"quantity": "barrier", "definition": "The energy of saddle 2 less that of the adsorbed complex. It's the path's largest rise from a minimum to a later saddle. The path itself starts 0.05 eV above the latter, and no barrier between those two was calculated.", "eV": {"r²SCAN+rVV10": 0.71, "HSE06-D3(BJ)": 0.55, "rev-vdW-DF2": 0.67, "RPBE": 1.34}, "agreement": "The slab's 3 methods with dispersion span 0.16 eV, or 23% of r²SCAN+rVV10's value.", "zero_point_term_to_add_eV": {"r²SCAN+rVV10": 0.16}}, {"quantity": "saddle's energy from the gas", "definition": "The energy of saddle 2 less that of the reactants apart. It's negative where the saddle lies below the gas's level.", "eV": {"r²SCAN+rVV10": 0.05, "HSE06-D3(BJ)": -0.22, "rev-vdW-DF2": 0.01, "RPBE": 1.82}, "agreement": "The slab's 3 methods with dispersion disagree on the sign, and span 0.27 eV. RPBE, without dispersion, has the same sign as r²SCAN+rVV10."}, {"quantity": "reverse barrier", "definition": "The energy of saddle 2 less that of the path's end. It's the largest such rise on the way back from the path's end.", "eV": {"r²SCAN+rVV10": 0.53, "HSE06-D3(BJ)": 0.58, "rev-vdW-DF2": 0.5, "RPBE": 0.82}, "agreement": "The slab's 3 methods with dispersion span 0.08 eV, or 15% of r²SCAN+rVV10's value.", "zero_point_term_to_add_eV": {"r²SCAN+rVV10": 0.07}}, {"quantity": "largest rise", "definition": "Each method's own largest rise from one state to a later one, between the reactants and the products, among the states that it calculated. In r²SCAN+rVV10 it's from the adsorbed complex to saddle 2.", "eV": {"r²SCAN+rVV10": 0.71, "HSE06-D3(BJ)": 0.55, "rev-vdW-DF2": 0.67, "RPBE": 1.82}, "agreement": "The slab's 3 methods with dispersion span 0.16 eV, or 23% of r²SCAN+rVV10's value.", "zero_point_term_to_add_eV": {"r²SCAN+rVV10": 0.16}}, {"quantity": "adsorption energy", "definition": "The energy of the adsorbed complex less that of the reactants apart. It's negative where the gas binds, before it reacts. Only places near the reacting sites were searched.", "eV": {"r²SCAN+rVV10": -0.66, "HSE06-D3(BJ)": -0.77, "rev-vdW-DF2": -0.66, "RPBE": 0.48}, "agreement": "The slab's 3 methods with dispersion agree on the sign, and span 0.11 eV, or 17% of r²SCAN+rVV10's value. RPBE, without dispersion, has the opposite sign to r²SCAN+rVV10."}, {"quantity": "reaction energy", "definition": "The energy of the products apart less that of the reactants apart. It's negative where the step releases energy. The surface after was relaxed from this path's end, and may not be in its lowest form.", "eV": {"r²SCAN+rVV10": -0.11, "HSE06-D3(BJ)": -0.44, "rev-vdW-DF2": -0.13, "RPBE": 0.82}, "agreement": "The slab's 3 methods with dispersion agree on the sign, and span 0.33 eV, or 300% of r²SCAN+rVV10's value. RPBE, without dispersion, has the opposite sign to r²SCAN+rVV10."}, {"quantity": "reaction energy to the lowest product found", "definition": "The same equation's energy, to the lowest product of a separate search over sites and conformers, which a learned potential proposed and DFT relaxed. No path to that product was calculated. This case's series take this value. Its route or site, before it relaxed: at a SiH bonded to three Si, with that group's own hydrogen. In it Si55 is bonded to Si47, Si42, Si54 and Ti81; Ti81 is bonded to N111, N102, C83, C82, C84, C85, C86 and Si55.", "eV": {"r²SCAN+rVV10": -0.21, "HSE06-D3(BJ)": -0.56, "rev-vdW-DF2": -0.24, "RPBE": 0.69}, "agreement": "The slab's 3 methods with dispersion agree on the sign, and span 0.35 eV, or 167% of r²SCAN+rVV10's value. RPBE, without dispersion, has the opposite sign to r²SCAN+rVV10."}, {"quantity": "reaction energy before anything leaves", "definition": "The energy of the path's end less that of the reactants apart.", "eV": {"r²SCAN+rVV10": -0.48, "HSE06-D3(BJ)": -0.8, "rev-vdW-DF2": -0.49, "RPBE": 1.0}, "agreement": "The slab's 3 methods with dispersion agree on the sign, and span 0.32 eV, or 67% of r²SCAN+rVV10's value. RPBE, without dispersion, has the opposite sign to r²SCAN+rVV10."}, {"quantity": "desorption energy of what leaves", "definition": "The energy of the products apart less that of the path's end. It includes the surface's relaxation afterwards, and no barrier to it was searched for.", "eV": {"r²SCAN+rVV10": 0.37, "HSE06-D3(BJ)": 0.37, "rev-vdW-DF2": 0.36, "RPBE": -0.18}, "agreement": "The slab's 3 methods with dispersion agree on the sign, and span 0.01 eV, or 3% of r²SCAN+rVV10's value. RPBE, without dispersion, has the opposite sign to r²SCAN+rVV10.", "zero_point_term_to_add_eV": {"r²SCAN+rVV10": -0.02}}], "notes": ["Where two minima follow each other on the path, the saddle between them wasn't located. They can differ in conformation or in bonding.", "No rate is given, since the barrier or the vibrations that were calculated don't support one.", "HSE06-D3(BJ)'s exact exchange is on VASP's coarser grid (PRECFOCK = Fast). "], "states": {"about": "All of these are r²SCAN+rVV10's, unless a key names another method. An atom's number is its place in the cell, and a bonded neighbour is any atom within about 1.3 times the sum of the covalent radii, which at a saddle can be a mere contact. Energies count from the surface before the step, with any arriving gas far away. An imaginary wavenumber is from DFT's curvature along a direction that the optimiser's model gave, so its size is roughly a lower limit. Stiff vibrations are the harmonic ones above 1300 cm⁻¹, of the atoms around the reacting bonds alone. A slab's gap and edges are those of the whole thin slab at its k-points, surface states and underside included, so they aren't the material's own. Those points omit Γ, so they can overstate even the slab's gap, and serve only to compare states. Where a molecule has no bound empty level, its LUMO is a state of its box. The dipole is the whole cell's, and is positive where its positive end is on top. Bader's charges are left out where their basins were doubtful, and on a slab with covalent bonds between like atoms, where their signs can mislead. Hirshfeld's are on another scale, and are usually several times smaller. ", "in_order": [{"state": "the surface before the step", "is": "a minimum", "lengths_Å": {"Si55–H79": 1.49}, "stiff_vibrations_per_cm": [2152, 2159], "bonded_neighbours_Å": {"Si55": "H79 1.49, Si47 2.35, Si42 2.36, Si54 2.41", "H79": "Si55 1.49"}, "hirshfeld_charges_e": {"Si55": 0.07, "H79": -0.07}, "gap_eV": {"r²SCAN+rVV10": 1.69, "HSE06-D3(BJ)": 2.12}, "band_edges_from_the_vacuum_eV": {"r²SCAN+rVV10": {"highest_filled": -5.26, "lowest_empty": -3.56}, "HSE06-D3(BJ)": {"highest_filled": -5.5, "lowest_empty": -3.38}}, "dipole_e_Å": 0.04}, {"state": "the arriving gas", "is": "a molecule of TiC₁₁H₂₃N₃", "lengths_Å": {"Ti81–N102": 1.93}, "bonded_neighbours_Å": {"Ti81": "N111 1.92, N102 1.93, N93 1.93, C83 2.41, C82 2.42, C84 2.43, C85 2.44, C86 2.44", "N102": "C103 1.44, C101 1.45, Ti81 1.93"}, "hirshfeld_charges_e": {"N102": -0.26}, "homo_lumo_gap_eV": {"r²SCAN+rVV10": 2.97, "HSE06-D3(BJ)": 3.97}}, {"state": "the adsorbed complex", "is": "a minimum off the path, the lowest that was found with the gas whole, which may lie at another site", "energy_eV": -0.66, "lengths_Å": {"Ti81–N102": 1.96, "N102–H79": 2.53, "H95–H80": 2.15}, "bonded_neighbours_Å": {"H79": "Si55 1.49", "H80": "Si56 1.49", "Ti81": "N111 1.93, N93 1.93, N102 1.96, C84 2.38, C85 2.39, C83 2.40, C82 2.43, C86 2.43", "H95": "C92 1.10", "N102": "C103 1.45, C101 1.46, Ti81 1.96"}, "hirshfeld_charges_e": {"H79": -0.06, "H80": -0.06, "H95": 0.03, "N102": -0.25}, "gap_eV": {"r²SCAN+rVV10": 1.33, "HSE06-D3(BJ)": 2.02}, "dipole_e_Å": 0.19}, {"state": "the path's start", "is": "a minimum", "energy_eV": -0.61, "lengths_Å": {"H79–N102": 2.62, "Ti81–Si55": 5.0, "Si55–H79": 1.49, "Ti81–N102": 1.95}}, {"state": "saddle 1", "is": "a saddle", "energy_eV": -0.08, "lengths_Å": {"H79–N102": 1.36, "Ti81–Si55": 4.53, "Si55–H79": 1.81, "Ti81–N102": 2.06}, "angles_deg": {"Si55–H79–N102": 160, "Ti81–N102–H79": 109, "H79–Si55–Ti81": 14, "N102–Ti81–Si55": 36}, "imaginary_wavenumber_per_cm": 1002, "bonded_neighbours_Å": {"Si55": "H79 1.81, Si42 2.37, Si47 2.38, Si54 2.42", "H79": "Si55 1.81", "Ti81": "N111 1.90, N93 1.91, N102 2.06, C84 2.37, C83 2.37, C85 2.39, C82 2.41, C86 2.43", "N102": "C101 1.47, C103 1.47, Ti81 2.06"}, "hirshfeld_charges_e": {"Si55": -0.02, "H79": -0.01, "N102": -0.19}, "gap_eV": {"r²SCAN+rVV10": 1.65, "HSE06-D3(BJ)": 2.09}, "dipole_e_Å": 1.05}, {"state": "intermediate 1", "is": "a minimum", "energy_eV": -0.25, "lengths_Å": {"H79–N102": 1.08, "Ti81–Si55": 4.54, "Si55–H79": 2.24, "Ti81–N102": 2.15}}, {"state": "intermediate 2", "is": "a minimum", "energy_eV": 0.04, "lengths_Å": {"H79–N102": 1.02, "Ti81–Si55": 3.17, "Si55–H79": 2.67, "Ti81–N102": 2.41}}, {"state": "saddle 2", "is": "a saddle", "energy_eV": 0.05, "lengths_Å": {"H79–N102": 1.02, "Ti81–Si55": 3.13, "Si55–H79": 2.69, "Ti81–N102": 2.44}, "angles_deg": {"Si55–H79–N102": 124, "Ti81–N102–H79": 102, "H79–Si55–Ti81": 58, "N102–Ti81–Si55": 73}, "bonded_neighbours_Å": {"Si55": "Si47 2.41, Si42 2.43, Si54 2.45, Ti81 3.13", "H79": "N102 1.02", "Ti81": "N93 1.94, N111 1.95, N102 2.44, C85 2.36, C84 2.37, C83 2.40, C86 2.40, C82 2.42, Si55 3.13", "N102": "H79 1.02, C101 1.47, C103 1.47, Ti81 2.44"}, "hirshfeld_charges_e": {"Si55": -0.08, "H79": 0.07, "N102": -0.14}, "gap_eV": {"r²SCAN+rVV10": 1.65, "HSE06-D3(BJ)": 2.08}, "dipole_e_Å": 0.95}, {"state": "the path's end", "is": "a minimum", "energy_eV": -0.48, "lengths_Å": {"H79–N102": 1.01, "Ti81–Si55": 2.73, "Si55–H79": 5.59, "Ti81–N102": 4.86}, "bonded_neighbours_Å": {"Si55": "Si47 2.39, Si42 2.40, Si54 2.42, Ti81 2.73", "H79": "N102 1.01", "Ti81": "N93 1.89, N111 1.91, C85 2.34, C84 2.35, C83 2.39, C86 2.40, C82 2.41, Si55 2.73", "N102": "H79 1.01, C101 1.45, C103 1.45"}, "hirshfeld_charges_e": {"Si55": -0.11, "H79": 0.1, "N102": -0.14}, "gap_eV": {"r²SCAN+rVV10": 1.68, "HSE06-D3(BJ)": 2.1}, "dipole_e_Å": 0.68}, {"state": "the surface after the step", "is": "a minimum", "lengths_Å": {"Ti81–Si55": 2.73}, "stiff_vibrations_per_cm": [2126], "bonded_neighbours_Å": {"Si55": "Si47 2.39, Si42 2.40, Si54 2.42, Ti81 2.73", "Ti81": "N93 1.89, N111 1.90, C85 2.34, C84 2.35, C83 2.39, C86 2.41, C82 2.42, Si55 2.73"}, "hirshfeld_charges_e": {"Si55": -0.11}, "gap_eV": {"r²SCAN+rVV10": 1.68, "HSE06-D3(BJ)": 2.11}, "band_edges_from_the_vacuum_eV": {"r²SCAN+rVV10": {"highest_filled": -4.26, "lowest_empty": -2.59}, "HSE06-D3(BJ)": {"highest_filled": -4.53, "lowest_empty": -2.42}}, "dipole_e_Å": 0.69}, {"state": "the leaving gas", "is": "a molecule of C₂H₇N", "lengths_Å": {"H79–N102": 1.01}, "bonded_neighbours_Å": {"H79": "N102 1.01", "N102": "H79 1.01, C101 1.45, C103 1.45"}, "hirshfeld_charges_e": {"H79": 0.1, "N102": -0.17}, "homo_lumo_gap_eV": {"r²SCAN+rVV10": 5.13, "HSE06-D3(BJ)": 5.61}}]}, "structures": {"about": "Positions in Å of the reacting groups and the atoms that hold them, with the vacuum along +z. The slab is periodic in its plane, so two bonded atoms may be printed a cell apart. The minima and saddles are r²SCAN+rVV10's.", "the path's start": "Si42 6.87 9.44 13.71; Si47 9.59 12.15 13.74; Si54 10.37 8.65 14.93; Si55 8.66 10.35 14.94; H79 8.25 10.71 16.34; Ti81 7.42 11.55 19.63; C82 5.75 10.05 18.71; C83 5.70 11.27 17.97; C84 5.26 12.29 18.84; C85 5.06 11.71 20.12; C86 5.36 10.33 20.03; H87 6.06 9.10 18.31; H88 5.96 11.38 16.93; H89 5.13 13.33 18.59; H90 4.75 12.25 21.00; H91 5.32 9.61 20.84; C92 9.18 11.51 21.88; N93 7.77 11.47 21.53; C94 6.98 11.25 22.73; H95 9.36 12.25 22.67; H96 9.79 11.77 21.02; H97 9.53 10.54 22.26; H98 7.27 10.31 23.23; H99 5.92 11.20 22.51; H100 7.14 12.06 23.46; C101 10.13 10.98 18.42; N102 8.85 10.48 18.87; C103 8.83 9.03 18.81; H104 10.15 12.07 18.45; H105 10.36 10.67 17.38; H106 10.96 10.60 19.04; H107 8.73 8.65 17.78; H108 8.00 8.62 19.40; H109 9.76 8.60 19.22; C110 8.23 14.43 20.18; N111 8.06 13.33 19.26; C112 8.06 13.79 17.89; H113 8.23 14.06 21.21; H114 7.42 15.17 20.08; H115 9.18 14.96 19.99; H116 9.01 14.29 17.65; H117 7.95 12.95 17.19; H118 7.25 14.51 17.69", "saddle 1": "Si42 6.91 9.46 13.76; Si47 9.56 12.10 13.78; Si54 10.35 8.68 14.91; Si55 8.63 10.37 15.12; H79 8.46 10.57 16.91; Ti81 7.34 11.53 19.30; C82 5.74 10.07 18.27; C83 5.63 11.34 17.67; C84 5.18 12.25 18.66; C85 5.02 11.53 19.86; C86 5.36 10.18 19.62; H87 6.07 9.17 17.76; H88 5.89 11.58 16.65; H89 5.01 13.31 18.52; H90 4.71 11.96 20.81; H91 5.35 9.37 20.34; C92 9.11 11.44 21.46; N93 7.70 11.24 21.16; C94 7.01 10.78 22.34; H95 9.23 12.12 22.32; H96 9.64 11.89 20.62; H97 9.61 10.50 21.72; H98 7.43 9.84 22.71; H99 5.95 10.63 22.15; H100 7.10 11.52 23.16; C101 10.13 10.98 18.17; N102 8.75 10.48 18.24; C103 8.73 9.02 18.46; H104 10.14 12.06 18.02; H105 10.66 10.52 17.32; H106 10.70 10.73 19.07; H107 8.55 8.49 17.51; H108 7.95 8.74 19.17; H109 9.69 8.68 18.85; C110 8.15 14.37 20.00; N111 7.99 13.30 19.05; C112 8.04 13.77 17.68; H113 8.08 13.99 21.02; H114 7.37 15.14 19.87; H115 9.12 14.87 19.87; H116 9.00 14.25 17.47; H117 7.94 12.94 16.97; H118 7.25 14.50 17.47", "saddle 2": "Si42 6.96 9.50 13.82; Si47 9.58 12.07 13.79; Si54 10.36 8.65 14.86; Si55 8.69 10.39 15.27; H79 9.25 8.67 17.26; Ti81 8.37 11.17 18.29; C82 6.38 9.79 18.33; C83 6.06 10.98 17.64; C84 6.19 12.06 18.54; C85 6.59 11.54 19.79; C86 6.69 10.13 19.67; H87 6.37 8.80 17.90; H88 5.79 11.05 16.59; H89 6.03 13.10 18.31; H90 6.78 12.12 20.68; H91 6.98 9.44 20.44; C92 10.87 11.90 19.56; N93 9.53 11.40 19.83; C94 9.38 11.20 21.25; H95 11.04 12.86 20.07; H96 11.03 12.06 18.49; H97 11.64 11.21 19.93; H98 10.16 10.52 21.64; H99 8.41 10.78 21.51; H100 9.50 12.15 21.80; C101 10.85 9.04 18.44; N102 9.40 8.96 18.23; C103 8.88 7.88 19.09; H104 11.29 9.81 17.80; H105 11.34 8.08 18.21; H106 11.03 9.29 19.48; H107 7.83 7.68 18.86; H108 8.97 8.19 20.13; H109 9.45 6.96 18.94; C110 8.99 14.11 18.56; N111 8.71 12.99 17.68; C112 8.10 13.54 16.49; H113 9.29 13.78 19.55; H114 8.10 14.75 18.67; H115 9.79 14.74 18.14; H116 8.83 14.12 15.90; H117 7.68 12.77 15.84; H118 7.29 14.24 16.75", "the path's end": "Si42 6.93 9.48 13.80; Si47 9.58 12.10 13.78; Si54 10.35 8.65 14.95; Si55 8.67 10.38 15.18; H79 8.82 5.78 18.35; Ti81 8.58 10.98 17.84; C82 6.88 9.28 18.06; C83 6.26 10.48 17.61; C84 6.42 11.45 18.62; C85 7.15 10.87 19.68; C86 7.41 9.52 19.34; H87 6.98 8.36 17.51; H88 5.76 10.62 16.66; H89 6.07 12.48 18.58; H90 7.46 11.37 20.59; H91 7.98 8.79 19.90; C92 11.23 10.65 17.99; N93 10.08 10.42 18.84; C94 10.46 9.90 20.12; H95 11.92 11.40 18.42; H96 10.92 11.04 17.01; H97 11.80 9.73 17.80; H98 10.90 8.89 20.03; H99 9.61 9.85 20.80; H100 11.23 10.54 20.59; C101 9.18 6.14 20.32; N102 8.39 6.30 19.11; C103 7.01 5.88 19.28; H104 10.23 6.36 20.11; H105 9.11 5.13 20.76; H106 8.82 6.84 21.08; H107 6.49 5.93 18.32; H108 6.51 6.57 19.97; H109 6.91 4.86 19.68; C110 9.72 13.65 18.69; N111 8.95 12.85 17.77; C112 8.12 13.66 16.92; H113 10.39 13.03 19.29; H114 9.05 14.20 19.38; H115 10.32 14.40 18.16; H116 8.74 14.28 16.25; H117 7.48 13.05 16.29; H118 7.48 14.35 17.50"}, "notes_on_the_results": {"doubts": ["At saddle 2 none of the step's own bonds is clearly forming or breaking: each is either well beyond a bond's length or little changed by the unstable mode, in which H105 moves most. So it's either a very loose saddle or that of another motion on the way, such as a group's turning. Values that rest on it are this path's, and a better path may lie lower."]}, "run_times": ["search for the step's paths with the learned potential PET-MAD and D3(BJ) (118 atoms): 10,024 s on 16 vCPUs (AMD EPYC).", "first guesses at the step's saddles with the learned potential PET-MAD and D3(BJ) (118 atoms): 653 s on 16 vCPUs (AMD EPYC).", "searches for saddles and their ends with a learned potential, and not DFT, 3 runs (118 atoms): 15 to 232 s each on one shared H100.", "relaxations with a learned potential, and not DFT, 2 runs (108 to 118 atoms): 32 to 44 s each on one shared H100.", "checks of the proposed structures with the learned potential PET-MAD and D3(BJ), 2 runs (118 atoms): 55 to 336 s each on 8 vCPUs (AMD EPYC, AMD EPYC 9755).", "search for the lowest product with the learned potential PET-MAD and D3(BJ) (118 atoms): 829 s on 16 vCPUs (AMD EPYC 9755).", "single points of a molecule or a capped cluster in HSE06-D3(BJ), ωB97M-V, r²SCAN+rVV10, in a triple-zeta basis, in PySCF, 2 runs (10 to 14 atoms): 25 to 55 s each on 8 vCPUs (AMD EPYC, Intel Xeon).", "single points of a molecule or a capped cluster in HSE06-D3(BJ), ωB97M-V, r²SCAN+rVV10, in a triple-zeta basis, in PySCF (38 atoms): 445 s on 16 vCPUs (AMD EPYC)."]}